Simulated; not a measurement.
{"property": "XPS core-level shifts at a defect", "host": "hexagonal La₂O₃", "formula": "La2O3", "space_group": "P-3m1", "defect": "Al on a site of La next to Al on a site of La", "symbol": "Al_La–Al_La(0)", "charge": 0, "series": ["Core-level shifts of Al in hexagonal La₂O₃", "Core-level shifts of the host's atoms around a guest on a site of La next to Al on a site of La in hexagonal La₂O₃"], "method": "Every value is calculated by DFT, and not measured, in the plane-wave PAW program VASP 6.6.1. The cell has 120 sites, on a lattice from r²SCAN in our DFT code, with one mean-value k-point, a cutoff of 410 eV and the PAW files Al_GW, La and O. The start is the lowest state of this charge in an earlier search of many sites, shapes and spins, in r²SCAN and HSE06. Its relaxation is in the meta-GGA r²SCAN, as a closed shell. That state's bonds, charges and core levels are used to choose at most three atoms, within 5.5 Å of the defect. On that structure, r²SCAN, the screened hybrid HSE06 and the GGA PBEsol give each one's binding energy as the difference of two total energies (ΔSCF), without and with a whole core hole. Its electron leaves the cell, the valence electrons relax, and the atoms and the other core electrons are held. The hole has no spin, and there is no spin–orbit coupling. Such an energy holds a constant of the PAW file, so only its shift is given, from a reference in the same supercell. Our own code aligns each cell with the perfect one by its far atoms' core levels, and takes out the potential of a charged defect's images, as Kumagai and Oba's point charges (Phys. Rev. B 89, 195205) in the crystal's calculated static permittivity. Bader charges are from critic2, with the smooth valence density summed in the whole density's basins, so they can differ from all-electron ones. The warm-ups start from neutral atoms' density, which in a charged cell draws a harmless warning from VASP's mixer (BRMIX).", "definitions": "A positive shift is to a higher binding energy. It's that between two peaks of one sample, with one Fermi level, in the limit of few defects. A defect that moves the Fermi level also moves all the peaks together, which isn't counted. A charged defect's own potential is counted, with no screening by free carriers or by a nearby defect of the other sign. The initial-state part is from the Kohn–Sham core level in the ground state, and the screening part is the rest, which is negative where the electrons screen the hole better than at the reference. The final state is the one that an SCF with a closed shell reached, and there are no satellites, widths or intensities. Few atoms lie beside a dilute defect, so a shift doesn't show that its peak could be seen. A small v is a vacancy.", "lab_check": "This method missed its lab check, whose mark was a mean miss of 25%. On 36 shifts of a host's atom with one or two known bonds changed, r²SCAN's mean miss was 0.63 eV, or 56% of the measured shifts' mean size (59% in HSE06 and 52% in PBEsol). Of the 34 that were measured at 0.3 eV or more, it gave 33 the right sign and 1 almost no shift, but it gave the smaller shift of Si–H in silicon the wrong sign. All are lines of O, C, Si, Ge or As, so no metal's line was checked, and none was measured at a lone defect in a bulk crystal. They are of the same bond at a surface, at an interface or in a film, where its strain, screening and charge differ. Our shift was too large in 13 of the 14 where our defect was charged (mostly O–H), and too small in 15 of the 22 where it was neutral. On 6 shifts between two forms of a guest, mostly in heavily doped or implanted samples, r²SCAN's mean miss was 2.55 eV (89%), with every sign right. Most of that miss is from two shifts in SiO₂ between forms of opposite charge, which it made about 2.5 times too large.", "known_error": "In our tests in r²SCAN, a cell about twice as large moved 35 shifts at 16 charged defects by a mean 0.02 eV (1.5% of their mean size) and at most 0.08, and 12 shifts at 6 neutral ones by a mean 0.04 eV (6%) and at most 0.15, at a deep defect in silicon. A cutoff of 600 eV with harder PAW files for the light elements moved 20 shifts by a mean 0.01 eV (0.7%). Like atoms' core levels in the perfect cells differ by up to 0.04 eV, and mostly by under 0.01, so a shift of under 0.1 eV means little. Searching 61 defects again, with three times the random moves, found a lower state at 7 of their 183 stable charges (4%).", "notes": ["In our tests on a few gas molecules, the frozen core of this PAW file for Al put two Al 2p shifts a mean 0.15 eV (12%) off all-electron ΔSCF's in PySCF."], "lines": [{"line": "Al 2p", "atom": "Al1", "which": "the defect's own Al", "neighbours_in_r²SCAN": "4 O at 1.77 to 1.86 Å and 1 Al at 2.65 Å", "Bader_charge_in_r²SCAN_e": 2.45, "against": "the line of Al_La(0) in the same crystal", "shift_eV": {"r²SCAN": 0.37, "HSE06": 0.39, "PBEsol": 0.33}, "agreement_between_methods": "The three methods agree on the sign. They span 0.06 eV, or 17% of their mean size.", "parts_in_r²SCAN_eV": {"initial_state": 0.32, "screening": 0.05}, "alignment_and_images_included_in_r²SCAN_eV": -0.09, "reference_sites_in_r²SCAN": [{"neighbours": "4 O at 1.79 to 1.82 Å", "Bader_charge_e": 2.45}]}, {"line": "O 1s", "atom": "O8", "which": "the O whose bonds the defect changes most, or one of several such, which is on or near a site of its own, 1.8 Å from the nearest part of the defect", "neighbours_in_r²SCAN": "2 Al at 1.81 to 1.86 Å and 2 La at 2.56 to 2.57 Å", "Bader_charge_in_r²SCAN_e": -1.61, "against": "the line of O on the same kind of site in the perfect crystal", "shift_eV": {"r²SCAN": 1.3, "HSE06": 1.33, "PBEsol": 1.17}, "shift_from_the_mean_line_of_all_its_sites_eV": {"r²SCAN": 1.43, "HSE06": 1.46, "PBEsol": 1.29}, "agreement_between_methods": "The three methods agree on the sign. They span 0.16 eV, or 13% of their mean size.", "parts_in_r²SCAN_eV": {"initial_state": 0.57, "screening": 0.73}, "alignment_and_images_included_in_r²SCAN_eV": -0.24, "reference_sites_in_r²SCAN": [{"share": 0.33, "neighbours": "6 La at 2.73 Å", "Bader_charge_e": -1.44, "shift_from_the_mean_eV": -0.26}, {"is_this_atom's": true, "share": 0.67, "neighbours": "4 La at 2.37 to 2.45 Å", "Bader_charge_e": -1.36, "shift_from_the_mean_eV": 0.13}]}, {"line": "O 1s", "atom": "O13", "which": "of the O at and around the defect, the one with the largest negative initial-state shift, which is on or near a site of its own, 3.6 Å from the nearest part of the defect", "neighbours_in_r²SCAN": "5 La at 2.44 to 2.86 Å", "Bader_charge_in_r²SCAN_e": -1.41, "against": "the line of O on the same kind of site in the perfect crystal", "shift_eV": {"r²SCAN": -0.23, "HSE06": -0.25, "PBEsol": -0.22}, "shift_from_the_mean_line_of_all_its_sites_eV": {"r²SCAN": -0.5, "HSE06": -0.51, "PBEsol": -0.48}, "agreement_between_methods": "The three methods agree on the sign. They span 0.03 eV, or 13% of their mean size.", "parts_in_r²SCAN_eV": {"initial_state": -0.3, "screening": 0.07}, "alignment_and_images_included_in_r²SCAN_eV": -0.24, "reference_sites_in_r²SCAN": [{"is_this_atom's": true, "share": 0.33, "neighbours": "6 La at 2.73 Å", "Bader_charge_e": -1.44, "shift_from_the_mean_eV": -0.26}, {"share": 0.67, "neighbours": "4 La at 2.37 to 2.45 Å", "Bader_charge_e": -1.36, "shift_from_the_mean_eV": 0.13}]}], "structure_in_r²SCAN": {"shape": "One Al lies 0.83 Å from a 7-fold site of La, with 4 O at 1.77 to 1.86 Å and 1 Al at 2.65 Å. One Al lies 0.83 Å from a 7-fold site of La, with 4 O at 1.77 to 1.86 Å and 1 Al at 2.65 Å. Those two atoms are 2.65 Å apart.", "largest_force_eV_per_Å": 0.03, "triplet_above_the_closed_shell_at_this_structure_and_k_point_eV": 4.25, "nearest_and_most_shifted_atoms": {"columns": "atom, x, y and z (Å from the defect's middle), Bader charge (e), and initial-state shift (eV; Al 2p, La 3d and O 1s) from its own site in the perfect crystal, or for one of the defect's own atoms from its reference", "rows": ["Al1 0.961 -0.551 0.724 +2.45 +0.32", "Al2 -0.961 0.551 -0.724 +2.45 +0.32", "O3 0.982 -2.313 0.858 -1.53 +0.24", "O4 -0.981 2.313 -0.858 -1.53 +0.24", "O5 -2.497 -0.316 -0.846 -1.53 +0.24", "O6 2.497 0.317 0.847 -1.53 +0.24", "O7 -0.574 0.330 1.084 -1.61 +0.57", "O8 0.574 -0.330 -1.085 -1.61 +0.57", "La9 2.889 0.624 -1.673 +2.10 +0.12", "La10 -2.888 -0.624 1.674 +2.10 +0.12", "La11 0.904 -2.799 -1.683 +2.10 +0.16", "La12 -0.902 2.801 1.684 +2.10 +0.16", "O13 -3.252 1.833 -3.128 -1.41 -0.30", "O14 3.252 -1.834 3.129 -1.41 -0.30", "O15 1.031 2.071 3.138 -1.40 -0.30", "O16 -1.032 -2.071 -3.138 -1.40 -0.30", "O17 1.270 1.896 -3.194 -1.41 -0.24"]}, "references": {"Al_La(0)": "One Al lies 0.88 Å from a 7-fold site of La, with 4 O at 1.79 to 1.82 Å."}, "primitive_cell_Å": ["3.9352 0.0000 0.0000", "-1.9676 3.4080 0.0000", "0.0000 0.0000 6.1270"], "supercell_matrix": [[2, 4, 0], [2, -2, 0], [-1, -2, -2]], "nearest_image_Å": 13.6}, "run_times": ["r²SCAN relaxation in VASP, with core levels and a triplet's single point, 2 runs (120 atoms): 2,129 to 5,035 s each on 16 vCPUs (AMD EPYC).", "r²SCAN relaxation of the perfect cell in VASP, with core levels (120 atoms): 1,021 s on 16 vCPUs (AMD EPYC).", "r²SCAN single point in VASP, and its Bader charges in critic2, 3 runs (120 atoms): 457 to 1,910 s each on 16 vCPUs (AMD EPYC, Intel Xeon).", "r²SCAN single points without a core hole and with each, in VASP, from a semilocal warm-up, 3 runs (120 atoms): 1,868 to 2,658 s each on 16 vCPUs (AMD EPYC).", "HSE06 single point without a core hole, in VASP, from a semilocal warm-up, 3 runs (120 atoms): 1,657 to 2,231 s each on 16 vCPUs (AMD EPYC, Intel Xeon).", "HSE06 single point with a core hole, in VASP, from a semilocal warm-up, 6 runs (120 atoms): 1,027 to 2,229 s each on 16 vCPUs (AMD EPYC, Intel Xeon).", "PBEsol single points without a core hole and with each, in VASP, from a semilocal warm-up, 3 runs (120 atoms): 328 to 1,007 s each on 16 vCPUs (AMD EPYC, Intel Xeon).", "PBEsol single point without a core hole, in VASP, from a semilocal warm-up (120 atoms): 292 s on 16 vCPUs (AMD EPYC)."]}